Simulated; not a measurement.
{"formula": "LiAl(PO4)(OH)", "space_group": "P-1", "property": "effective masses", "method": {"name": "r²SCAN without spin–orbit coupling or phonons, as the bare bands' conductivity masses, averaged over each edge's carriers at 300 K", "program": "The DFT code and BoltzTraP2 26.3.1", "known_error": "We have no test on bands as narrow as its holes', whose masses depend strongly on the functional, and whose real carriers often hop as small polarons, while in our tests the electrons' masses of 12 semiconductors were 8% off HSE06's."}, "notes": ["A carrier's mass is the harmonic mean over directions.", "The distance to the next band is the least at one k-point, among the states within 0.1 eV of the edge.", "Coordinates of k are in the reciprocal axes of the conventional cell.", "The remaining notes are on the crystal's structure and ground state.", "The gap in r²SCAN is typically 20 to 30% too narrow, by our tests."], "structure": {"cell": {"a": 5.032, "b": 5.192, "c": 7.037, "alpha": 106.55, "beta": 109.33, "gamma": 97.93}, "sites": [["Li", "2i", 0.2508, 0.6088, 0.1837], ["Al", "1a", 0, 0, 0], ["Al", "1b", 0, 0, 0.5], ["H", "2i", 0.3407, 0.0703, 0.347], ["P", "2i", 0.3255, 0.6411, 0.7674], ["O", "2i", 0.1211, 0.673, 0.8905], ["O", "2i", 0.139, 0.9594, 0.2746], ["O", "2i", 0.2611, 0.7902, 0.6047], ["O", "2i", 0.3034, 0.3319, 0.6611], ["O", "2i", 0.3562, 0.2392, 0.0724]], "relaxed_in": "r²SCAN", "starting_structure": "a measured one from the Crystallography Open Database"}, "values": {"electron_mass_mₑ": 0.52, "electron_masses_by_direction_mₑ": {"at 19° from [110]": 0.5, "at 26° from [1−1−1]": 0.52, "at 17° from [101]": 0.55}, "electron_density_of_states_mass_mₑ": 0.52, "effective_density_of_conduction_states_at_300_K_per_cm3": 9.3e+18, "conduction_bottom_at": "Γ", "distance_to_the_next_conduction_band_eV": 2.68, "hole_mass_mₑ": 4.2, "hole_masses_by_direction_mₑ": {"at 17° from [1−11]": 2.0, "at 11° from [111]": 6.6, "at 16° from [10−1]": 16}, "hole_density_of_states_mass_mₑ": 7.9, "effective_density_of_valence_states_at_300_K_per_cm3": 5.6e+20, "valence_top_at": "near k = (0.34, 0.08, −0.23)", "distance_to_the_next_valence_band_eV": 0.14}, "ground_state": {"method": "r²SCAN", "program": "dft", "energy_above_hull_meV_per_atom": 0, "magnetic_order": "none"}, "run_times": {"this_property": ["r²SCAN single point with band energies, 5 runs (18 atoms, 72 k-points): from 9 s (bands at 291 k-points) to 11 s (bands at 166 k-points) on 16 vCPUs (AMD EPYC), summing to 49 s.", "r²SCAN single point with band energies (18 atoms, 72 k-points, bands at 1 k-point): 13 s on 4 vCPUs (AMD EPYC).", "BoltzTraP2, band interpolation and Boltzmann transport (18 atoms, 5 bands, 686 irreducible k-points): 15 s on 4 vCPUs (AMD EPYC).", "Together these used 15 vCPU-minutes."]}}